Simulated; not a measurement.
{"formula": "C11H11CuNO7", "space_group": "P-1", "property": "band gap and magnetic moments under pressure", "method": {"name": "r²SCAN+rVV10, from cells of slightly less and more volume with the shape and atoms relaxed, at 0 K", "program": "dft", "known_error": "In our tests of r²SCAN on nine mostly stiff crystals without moments, the gap's dE/d ln V was on average 1.0 eV from the measured one and its dE/dP 7 meV per GPa, though a soft crystal's error per GPa can be many times that, and those tests say nothing of a magnet's slopes."}, "notes": ["Its molecules, chains or layers are only weakly bound to one another, so the modulus, and any slope per GPa, is rough.", "The remaining notes are on the crystal's structure and ground state.", "r²SCAN binds monovalent Cu in oxides too weakly against divalent Cu and the metal, by about 0.1 eV for each Cu atom in our test against measurement. So it makes Cu₂O unstable against CuO and Cu, though the real one is stable.", "Without a U, the gap in r²SCAN+rVV10 of a compound with moments on an open d shell can be several times too narrow.", "r²SCAN+rVV10 can choose the wrong magnetic order, or give one to a crystal that really has none."], "caution": "Some of these results are doubtful; see the notes after them.", "structure": {"cell": {"a": 6.795, "b": 7.5, "c": 13.049, "alpha": 105.55, "beta": 88.67, "gamma": 116.72}, "sites": [["N", "2i", 0.2126, 0.3354, 0.2078], ["H", "2i", 0.0596, 0.7079, 0.4999], ["H", "2i", 0.1732, 0.5648, 0.0962], ["H", "2i", 0.1944, 0.5067, 0.9004], ["H", "2i", 0.1671, 0.8811, 0.4401], ["H", "2i", 0.243, 0.2093, 0.7929], ["H", "2i", 0.2748, 0.4973, 0.6906], ["H", "2i", 0.2984, 0.7197, 0.6969], ["H", "2i", 0.2861, 0.9705, 0.8794], ["H", "2i", 0.3247, 0.2436, 0.5578], ["H", "2i", 0.3308, 0.8864, 0.0452], ["H", "2i", 0.4009, 0.192, 0.6518], ["Cu", "2i", 0.1588, 0.5515, 0.3206], ["C", "2i", 0.2126, 0.4048, 0.9406], ["C", "2i", 0.202, 0.4386, 0.0487], ["C", "2i", 0.2425, 0.2352, 0.8786], ["C", "2i", 0.2285, 0.3071, 0.1008], ["C", "2i", 0.1959, 0.2362, 0.3693], ["C", "2i", 0.267, 0.1038, 0.9265], ["C", "2i", 0.2661, 0.139, 0.0385], ["C", "2i", 0.2412, 0.2101, 0.2545], ["C", "2i", 0.3009, 0.014, 0.0912], ["C", "2i", 0.296, 0.0526, 0.2], ["C", "2i", 0.3452, 0.9241, 0.2564], ["O", "2i", 0.2141, 0.5943, 0.7193], ["O", "2i", 0.1334, 0.3749, 0.4095], ["O", "2i", 0.1758, 0.7636, 0.4544], ["O", "2i", 0.1816, 0.7452, 0.2453], ["O", "2i", 0.2127, 0.1223, 0.4182], ["O", "2i", 0.3796, 0.3012, 0.6338], ["O", "2i", 0.4651, 0.0073, 0.6993]], "relaxed_in": "r²SCAN+rVV10", "starting_structure": "a measured one from the Crystallography Open Database"}, "values": {"gap_slope_with_pressure_meV_per_GPa": null, "gap_slope_with_log_volume_eV": null, "least_direct_gap_slope_with_log_volume_eV": null, "log_moment_slope_with_log_volume": null, "hydrostatic_bulk_modulus_GPa": 16.7}, "ground_state": {"method": "r²SCAN+rVV10", "program": "dft", "energy_above_hull_meV_per_atom": 163, "band_gap_eV": 1.85, "magnetic_order": "antiferromagnetic"}, "notes_on_the_results": {"notes": ["With 2% less and more volume (steps of 0.02 in ln V), and the shape and atoms relaxed, in the same magnetic order, the pressure changes by +0.36 and −0.31 GPa, which is a bulk modulus of 16.7 GPa. Each 1% of volume changes a by 0.80%, b by −0.09% and c by 0.26%, and the angles too.", "The r²SCAN+rVV10 gap changes by −52 meV when squeezed and by +42 meV when stretched. Those make no single slope. The squeezed side alone gives a dE/d ln V of 2.60 eV and the stretched side 2.08, and neither counts as a result.", "The least direct gap changes by −51 meV when squeezed and by +41 meV when stretched. Those make no single slope. The squeezed side alone gives a dE/d ln V of 2.54 eV and the stretched side 2.06, and neither counts as a result.", "The moments are too weak for a slope, at 0.038 μB per atom. From the squeezed cell to the stretched one, the integral of the spin density's size is 0.037, 0.038 and 0.038 μB per atom.", "The remaining notes are on the crystal's structure and ground state.", "The crystal's relaxation moved far from the starting structure.", "Its volume ends 6% smaller than in the measured structure from which it began. The calculation leaves out thermal and zero-point expansion."]}, "run_times": {"this_property": ["r²SCAN+rVV10 relaxation in a fixed cell, 11 runs (124 atoms, 36 k-points, spin-polarised): from 2.3 min (6 steps) to 6.0 min (9 steps) on 16 vCPUs, summing to 45 min.", "r²SCAN+rVV10 single point with band energies, 3 runs (124 atoms, 36 k-points, spin-polarised): from 2.2 min (bands at 54 k-points) to 2.6 min (bands at 55 k-points) on 16 vCPUs, summing to 7.2 min.", "Together these used 14 vCPU-hours."]}}